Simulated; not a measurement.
{"formula": "RbOH", "space_group": "Cmc2_1", "property": "Raman spectrum", "method": {"name": "harmonic modes at Γ, from force constants, Born charges and Raman tensors by perturbation theory in r²SCAN, with Placzek's formula for a powder's areas at 532 nm and 300 K, off resonance", "program": "The DFT code, with our own scripts for the modes, their symmetries and their areas", "known_error": "In our tests on 40 insulators, half of 110 measured Raman lines were met within 1.4%, and nine in ten within 7%; the line of largest area was the one that is measured strongest in 8 of 10 crystals (whose spectra we took from memory), and no efficiency was set against a measured one."}, "notes": ["Strongest means of largest area. Widths aren't calculated, and a narrow line may stand taller.", "Only a few kinds of bond are examined in naming a mode's motion, so it may also stretch others.", "Stability away from Γ wasn't calculated.", "The remaining notes are on the crystal's structure and ground state.", "The gap in r²SCAN is typically 20 to 30% too narrow, by our tests."], "values": {"lines_allowed_by_symmetry": 15, "strongest_line_cm-1": 3561, "strongest_line_percent_of_area": 56, "strongest_line_efficiency_1e-9_per_cm_per_sr": 91, "total_efficiency_1e-9_per_cm_per_sr": 160, "lines": [{"frequency_cm-1": 58, "symmetry": "A2", "area_percent_of_strongest": 4, "kinetic_energy_and_motion": "Rb 73%, O 27%"}, {"frequency_cm-1": 80, "symmetry": "B2", "area_percent_of_strongest": "<1", "kinetic_energy_and_motion": "Rb 98%"}, {"frequency_cm-1": 105, "symmetry": "A1", "area_percent_of_strongest": 5, "kinetic_energy_and_motion": "Rb 99%"}, {"frequency_cm-1": 120, "symmetry": "A2", "area_percent_of_strongest": "<1", "kinetic_energy_and_motion": "O 73%, Rb 27%; shifts OH groups"}, {"frequency_cm-1": 143, "symmetry": "A1", "area_percent_of_strongest": "<1", "kinetic_energy_and_motion": "O 80%, Rb 17%; shifts OH groups"}, {"frequency_cm-1": 146, "symmetry": "B2", "area_percent_of_strongest": "<1", "kinetic_energy_and_motion": "O 82%, Rb 16%; shifts OH groups"}, {"frequency_cm-1": 146, "symmetry": "B1", "area_percent_of_strongest": "<1", "kinetic_energy_and_motion": "O 83%, Rb 16%; shifts OH groups"}, {"frequency_cm-1": 199, "symmetry": "A1", "area_percent_of_strongest": 11, "kinetic_energy_and_motion": "O 96%; shifts OH groups"}, {"frequency_cm-1": 215, "symmetry": "B2", "area_percent_of_strongest": "<1", "kinetic_energy_and_motion": "O 93%; shifts OH groups"}, {"frequency_cm-1": 696, "symmetry": "A1", "area_percent_of_strongest": 15, "kinetic_energy_and_motion": "H 98%; turns OH groups"}, {"frequency_cm-1": 785, "symmetry": "A2", "area_percent_of_strongest": 7, "kinetic_energy_and_motion": "H 100%; turns OH groups"}, {"frequency_cm-1": 847, "symmetry": "B1", "area_percent_of_strongest": 4, "kinetic_energy_and_motion": "H 98%; turns OH groups"}, {"frequency_cm-1": 968, "symmetry": "B2", "area_percent_of_strongest": "<1", "kinetic_energy_and_motion": "H 99%; turns OH groups"}, {"frequency_cm-1": 3561, "symmetry": "A1", "area_percent_of_strongest": 100, "kinetic_energy_and_motion": "H 94%; stretches O–H"}, {"frequency_cm-1": 3602, "symmetry": "B2", "area_percent_of_strongest": 30, "kinetic_energy_and_motion": "H 94%; stretches O–H"}], "optical_modes_by_where_symmetry_allows_them": {"Raman": "3A2", "Raman and infrared": "5A1 + 2B1 + 5B2"}, "mean_electronic_permittivity": 2.47}, "structure": {"cell": {"a": 4.121, "b": 10.845, "c": 4.217}, "sites": [["Rb", "4a", 0, 0.1381, 0], ["O", "4a", 0, 0.3995, 0.0232], ["H", "4a", 0, 0.4656, 0.8678]], "relaxed_in": "r²SCAN", "starting_structure": "a calculated one from the Materials Project"}, "ground_state": {"method": "r²SCAN", "program": "dft", "energy_above_hull_meV_per_atom": 0, "magnetic_order": "none"}, "notes_on_the_results": {"notes": ["In the vibration at 3561 cm⁻¹, with the largest move of an atom taken as 0.1 Å, the first-order changes of length include +0.11 Å for O–H (0.97 Å long) and −0.04 to −0.01 Å for Rb–H (2.81 to 2.84 Å long, and changing most at 2.84).", "Polar modes are given at their transverse frequencies, with only the Raman area that is scattered within about 15 cm⁻¹ of those. Their longitudinal and oblique waves scatter at other frequencies, up to 3612 cm⁻¹, and are left out of the lines, the total and the shares."]}, "run_times": {"this_property": ["r²SCAN DFPT Γ-point phonons, permittivity and Born charges with their ground state (6 atoms, 120 k-points, further k-points of its own for the field's response): 11 s on 16 vCPUs (AMD EPYC).", "r²SCAN DFPT Raman tensors and χ⁽²⁾ with their ground state (6 atoms, 4×4×4 k-mesh, 6×6×6 k-mesh for the density and further k-points of its own for the field's response): 20 s on 16 vCPUs (AMD EPYC).", "Together these used 8.3 vCPU-minutes."]}}